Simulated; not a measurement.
{"formula": "Rb2LiBiF6", "space_group": "Fm-3m", "property": "spin–orbit splittings at the band edges", "method": {"name": "r²SCAN with spin–orbit coupling", "program": "dft", "known_error": "In our tests on 11 semiconductors with no atom heavier than tellurium, r²SCAN's split-off energies were typically 5% under the measured ones (in Carrier and Wei, arXiv:cond-mat/0403409), while its gaps are usually too narrow, and its spin splittings have had only one test against measurement (Sakano et al., arXiv:1205.3005)."}, "notes": ["The bands, and so the gap, were made self-consistent with spin–orbit coupling, with no atom moved.", "The crystal has an inversion, which with time reversal keeps every level twofold, so no band's spins are split.", "The remaining notes are on the crystal's structure and ground state.", "Without spin–orbit coupling, the gap in r²SCAN of a compound of Pb, Bi or Po can be far wider than the real one, as it is in PbTe and Bi₂Te₃.", "With spin–orbit coupling a gap in r²SCAN is usually too narrow, so it needn't be nearer the real one than the gap without."], "structure": {"cell": {"a": 8.665}, "sites": [["Rb", "8c", 0.25, 0.25, 0.25], ["Li", "4a", 0, 0, 0], ["Bi", "4b", 0.5, 0.5, 0.5], ["F", "24e", 0.2397, 0, 0]], "relaxed_in": "r²SCAN", "starting_structure": "a calculated one from the Materials Project"}, "values": {"r²SCAN_gap_without_the_coupling_eV": 5.53, "r²SCAN_gap_with_the_coupling_eV": 4.2, "valence_top_at": "X", "conduction_bottom_at": "Γ", "valence_spin_splitting_meV": 0, "valence_spin_splitting_coefficient_α_eV_Å": 0, "conduction_spin_splitting_meV": 0, "conduction_spin_splitting_coefficient_α_eV_Å": 0}, "ground_state": {"method": "r²SCAN", "program": "dft", "energy_above_hull_meV_per_atom": 39, "magnetic_order": "none"}, "notes_on_the_results": {"notes": ["Without the coupling, neither edge is a threefold level that lies clear of the other bands, so no split-off energy is given."]}, "run_times": {"this_property": ["r²SCAN+SOC single point with band energies (10 atoms, 4×4×4 k-mesh, with a search for the band edges over many further k-points): 8 s on 16 vCPUs (Intel Xeon)."]}}